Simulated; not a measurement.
{"series": "Wet etching by HF, with 3 further water molecules: Ge(OH)–OGeH₃, with OH or OGeH₃ on the centre", "what_changes": "the number of OGeH₃ groups on the centre", "about": "These values are gathered from the members' own records, and the series may have further members that aren't given here. A pair of members is compared in the methods that have both. The methods disagree on it if two put it in opposite orders, each by more than any stated margin, and it's otherwise too close to tell if one is within that margin. Signs are counted likewise. A percentage is null where the mean size is within the margin. Agreement between methods doesn't show that they're right.", "quantities": [{"quantity": "the free-energy barrier at 25 °C, in kJ/mol, as the largest rise from the separate reactants, their complex or an intermediate", "methods_and_checks": ["Each cluster is a free molecule, whose name gives the bond that breaks after a dash, or as atoms 1 and 2 of its SMILES, and one step's rate isn't a film's etch rate. The functionals' values are def2-TZVPD single points by PySCF 2.15.1, in SMD water unless another continuum is named, on B3LYP-D4's structures, which a learned potential proposed, and with B3LYP-D4's vibrations. Any CCSD(T) is Psi4 1.11's DLPNO, with MP2's correction to the basis limit and ωB97M-V's solvation. The separate reactants are the cluster alone, and the etchant with its waters, each at 1 mol/L but for water, which is pure. Every method's barrier is along the path whose top is the lowest found by ωB97M-V, though it may start from a minimum beside that path, and every method's highest free energy is on that same path, which needn't be the lowest by the other methods. These calculations missed their check against measurements. ωB97M-V's barriers are 13 kJ/mol (17%) off on average for molecules in water, and order 49 of 53 clearly different pairs rightly, but its differences are about as far off as the measured ones are large. Against films' etch rates it's 27 kJ/mol (30%) off for Si, Ge and their compounds, and 44 (54%) too low for metals' oxides. It orders only 24 of 35 clear pairs of films rightly, and wrongly makes nitride faster than silica in dilute HF, and Ge slower than Si in H₂O₂."], "members": [{"member": "Ge(OH)₃–OGeH₃", "note": "Associative.", "ωB97M-V": 43.2, "PBE0-D3(BJ)": 44.9, "r²SCAN-D4": 33.1, "LC-ωPBE-D3(BJ)": 46.7, "ωB97M-V in C-PCM": 49.4}, {"member": "Ge(OGeH₃)(OH)₂–OGeH₃", "note": "Associative.", "ωB97M-V": 42.2, "PBE0-D3(BJ)": 43.1, "r²SCAN-D4": 31.9, "LC-ωPBE-D3(BJ)": 46.0, "ωB97M-V in C-PCM": 46.5}, {"member": "Ge(OGeH₃)₂(OH)–OGeH₃", "note": "Associative.", "ωB97M-V": 45.7, "PBE0-D3(BJ)": 46.9, "r²SCAN-D4": 34.9, "LC-ωPBE-D3(BJ)": 50.9, "ωB97M-V in C-PCM": 39.8}], "agreement": {"margin": 4.0, "all methods": {"on_each_member's_sign": {"agree": 3, "disagree": 0}, "on_each_pair's_order": {"agree": 0, "disagree": 2, "too_close_to_tell": 1}}, "PBE0-D3(BJ) against ωB97M-V": {"on_each_member's_sign": {"agree": 3, "disagree": 0}, "on_each_pair's_order": {"agree": 0, "disagree": 0, "too_close_to_tell": 3}, "mean_difference": 1.27, "mean_absolute_difference_as_percent_of_the_mean_size": 2.9, "mean_absolute_difference_in_changes_between_members_as_percent_of_their_mean_size": null}, "r²SCAN-D4 against ωB97M-V": {"on_each_member's_sign": {"agree": 3, "disagree": 0}, "on_each_pair's_order": {"agree": 0, "disagree": 0, "too_close_to_tell": 3}, "mean_difference": -10.4, "mean_absolute_difference_as_percent_of_the_mean_size": 23.8, "mean_absolute_difference_in_changes_between_members_as_percent_of_their_mean_size": null}, "LC-ωPBE-D3(BJ) against ωB97M-V": {"on_each_member's_sign": {"agree": 3, "disagree": 0}, "on_each_pair's_order": {"agree": 0, "disagree": 0, "too_close_to_tell": 3}, "mean_difference": 4.17, "mean_absolute_difference_as_percent_of_the_mean_size": 9.5, "mean_absolute_difference_in_changes_between_members_as_percent_of_their_mean_size": null}, "ωB97M-V in C-PCM against ωB97M-V": {"on_each_member's_sign": {"agree": 3, "disagree": 0}, "on_each_pair's_order": {"agree": 0, "disagree": 0, "too_close_to_tell": 3}, "mean_difference": 1.53, "mean_absolute_difference_as_percent_of_the_mean_size": 12.5, "mean_absolute_difference_in_changes_between_members_as_percent_of_their_mean_size": null}}}, {"quantity": "the path's highest free energy above the separate reactants at 25 °C, in kJ/mol", "methods_and_checks": ["Each cluster is a free molecule, whose name gives the bond that breaks after a dash, or as atoms 1 and 2 of its SMILES, and one step's rate isn't a film's etch rate. The functionals' values are def2-TZVPD single points by PySCF 2.15.1, in SMD water unless another continuum is named, on B3LYP-D4's structures, which a learned potential proposed, and with B3LYP-D4's vibrations. Any CCSD(T) is Psi4 1.11's DLPNO, with MP2's correction to the basis limit and ωB97M-V's solvation. The separate reactants are the cluster alone, and the etchant with its waters, each at 1 mol/L but for water, which is pure. Every method's barrier is along the path whose top is the lowest found by ωB97M-V, though it may start from a minimum beside that path, and every method's highest free energy is on that same path, which needn't be the lowest by the other methods. These calculations missed their check against measurements. ωB97M-V's barriers are 13 kJ/mol (17%) off on average for molecules in water, and order 49 of 53 clearly different pairs rightly, but its differences are about as far off as the measured ones are large. Against films' etch rates it's 27 kJ/mol (30%) off for Si, Ge and their compounds, and 44 (54%) too low for metals' oxides. It orders only 24 of 35 clear pairs of films rightly, and wrongly makes nitride faster than silica in dilute HF, and Ge slower than Si in H₂O₂."], "members": [{"member": "Ge(OH)₃–OGeH₃", "ωB97M-V": 43.2, "PBE0-D3(BJ)": 44.9, "r²SCAN-D4": 33.1, "LC-ωPBE-D3(BJ)": 46.7, "ωB97M-V in C-PCM": 49.4}, {"member": "Ge(OGeH₃)(OH)₂–OGeH₃", "ωB97M-V": 42.2, "PBE0-D3(BJ)": 43.1, "r²SCAN-D4": 31.9, "LC-ωPBE-D3(BJ)": 46.0, "ωB97M-V in C-PCM": 46.5}, {"member": "Ge(OGeH₃)₂(OH)–OGeH₃", "ωB97M-V": 45.7, "PBE0-D3(BJ)": 46.9, "r²SCAN-D4": 34.9, "LC-ωPBE-D3(BJ)": 50.9, "ωB97M-V in C-PCM": 39.8}], "agreement": {"margin": 4.0, "all methods": {"on_each_member's_sign": {"agree": 3, "disagree": 0}, "on_each_pair's_order": {"agree": 0, "disagree": 2, "too_close_to_tell": 1}}, "PBE0-D3(BJ) against ωB97M-V": {"on_each_member's_sign": {"agree": 3, "disagree": 0}, "on_each_pair's_order": {"agree": 0, "disagree": 0, "too_close_to_tell": 3}, "mean_difference": 1.27, "mean_absolute_difference_as_percent_of_the_mean_size": 2.9, "mean_absolute_difference_in_changes_between_members_as_percent_of_their_mean_size": null}, "r²SCAN-D4 against ωB97M-V": {"on_each_member's_sign": {"agree": 3, "disagree": 0}, "on_each_pair's_order": {"agree": 0, "disagree": 0, "too_close_to_tell": 3}, "mean_difference": -10.4, "mean_absolute_difference_as_percent_of_the_mean_size": 23.8, "mean_absolute_difference_in_changes_between_members_as_percent_of_their_mean_size": null}, "LC-ωPBE-D3(BJ) against ωB97M-V": {"on_each_member's_sign": {"agree": 3, "disagree": 0}, "on_each_pair's_order": {"agree": 0, "disagree": 0, "too_close_to_tell": 3}, "mean_difference": 4.17, "mean_absolute_difference_as_percent_of_the_mean_size": 9.5, "mean_absolute_difference_in_changes_between_members_as_percent_of_their_mean_size": null}, "ωB97M-V in C-PCM against ωB97M-V": {"on_each_member's_sign": {"agree": 3, "disagree": 0}, "on_each_pair's_order": {"agree": 0, "disagree": 0, "too_close_to_tell": 3}, "mean_difference": 1.53, "mean_absolute_difference_as_percent_of_the_mean_size": 12.5, "mean_absolute_difference_in_changes_between_members_as_percent_of_their_mean_size": null}}}, {"quantity": "the free energy of the whole reaction with the neutral reagent, between separate molecules with no explicit water at 25 °C, in kJ/mol", "methods_and_checks": ["Each cluster is a free molecule, whose name gives the bond that breaks after a dash, or as atoms 1 and 2 of its SMILES, and one step's rate isn't a film's etch rate. The functionals' values are def2-TZVPD single points by PySCF 2.15.1, in SMD water unless another continuum is named, on B3LYP-D4's structures, which a learned potential proposed, and with B3LYP-D4's vibrations. Any CCSD(T) is Psi4 1.11's DLPNO, with MP2's correction to the basis limit and ωB97M-V's solvation. The separate reactants are the cluster alone, and the etchant with its waters, each at 1 mol/L but for water, which is pure.", "Against eight measured equilibria, ωB97M-V's net reactions are 28 kJ/mol (109%) too favourable for the four in which HF replaces a borate's OH, and 6 (47%) off on average for the rest.", "Against the NBS tables (Wagman et al., J. Phys. Chem. Ref. Data 11, Suppl. 2, 1982), ωB97M-V in SMD hydrates a lone HF 14 kJ/mol (43%) too weakly, and a water 4 kJ/mol (16%) too strongly, which by itself makes the side with HF too high."], "members": [{"member": "Ge(OH)₃–OGeH₃", "ωB97M-V": -23.3, "PBE0-D3(BJ)": -22.5, "r²SCAN-D4": -26.0, "LC-ωPBE-D3(BJ)": -22.1, "CCSD(T)": -18.2, "ωB97M-V in C-PCM": -18.5}, {"member": "Ge(OGeH₃)(OH)₂–OGeH₃", "ωB97M-V": -23.9, "PBE0-D3(BJ)": -23.2, "r²SCAN-D4": -27.5, "LC-ωPBE-D3(BJ)": -21.8, "CCSD(T)": -19.5, "ωB97M-V in C-PCM": -19.9}, {"member": "Ge(OGeH₃)₂(OH)–OGeH₃", "ωB97M-V": -26.8, "PBE0-D3(BJ)": -25.2, "r²SCAN-D4": -30.1, "LC-ωPBE-D3(BJ)": -23.2, "ωB97M-V in C-PCM": -22.5}], "agreement": {"margin": 4.0, "all methods": {"on_each_member's_sign": {"agree": 3, "disagree": 0}, "on_each_pair's_order": {"agree": 0, "disagree": 0, "too_close_to_tell": 3}}, "PBE0-D3(BJ) against ωB97M-V": {"on_each_member's_sign": {"agree": 3, "disagree": 0}, "on_each_pair's_order": {"agree": 0, "disagree": 0, "too_close_to_tell": 3}, "mean_difference": 1.03, "mean_absolute_difference_as_percent_of_the_mean_size": 4.2, "mean_absolute_difference_in_changes_between_members_as_percent_of_their_mean_size": null}, "r²SCAN-D4 against ωB97M-V": {"on_each_member's_sign": {"agree": 3, "disagree": 0}, "on_each_pair's_order": {"agree": 0, "disagree": 0, "too_close_to_tell": 3}, "mean_difference": -3.2, "mean_absolute_difference_as_percent_of_the_mean_size": 13.0, "mean_absolute_difference_in_changes_between_members_as_percent_of_their_mean_size": null}, "LC-ωPBE-D3(BJ) against ωB97M-V": {"on_each_member's_sign": {"agree": 3, "disagree": 0}, "on_each_pair's_order": {"agree": 0, "disagree": 0, "too_close_to_tell": 3}, "mean_difference": 2.3, "mean_absolute_difference_as_percent_of_the_mean_size": 9.3, "mean_absolute_difference_in_changes_between_members_as_percent_of_their_mean_size": null}, "ωB97M-V in C-PCM against ωB97M-V": {"on_each_member's_sign": {"agree": 3, "disagree": 0}, "on_each_pair's_order": {"agree": 0, "disagree": 0, "too_close_to_tell": 3}, "mean_difference": 4.37, "mean_absolute_difference_as_percent_of_the_mean_size": 17.7, "mean_absolute_difference_in_changes_between_members_as_percent_of_their_mean_size": null}, "CCSD(T) against ωB97M-V": {"on_each_member's_sign": {"agree": 2, "disagree": 0}, "on_each_pair's_order": {"agree": 0, "disagree": 0, "too_close_to_tell": 1}, "mean_difference": 4.75, "mean_absolute_difference_as_percent_of_the_mean_size": 20.1, "mean_absolute_difference_in_changes_between_members_as_percent_of_their_mean_size": null}}}]}